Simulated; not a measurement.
{"formula": "NiRu3Sb8", "space_group": "P2/m", "property": "electric field gradients and quadrupole couplings", "method": {"name": "r²SCAN", "program": "our DFT code", "known_error": "In our tests on 74 crystals, none a known magnet or with a U, 83 quadrupole couplings lay typically 10% from the measured ones, but small ones can be far off, and in four salts with nearly degenerate d orbitals Fe's Mössbauer splittings were mostly 1.6 to 3 times too large."}, "notes": ["The gradients are for atoms at rest. Vzz is the tensor's principal value of largest size. A coupling is the size of eQVzz/h, for the isotope's tabulated quadrupole moment Q (Stone, IAEA, INDC(NDS)-0833, 2021). A site's number counts its element's sites in the structure's order.", "Spin–orbit coupling is left out, which can move the gradients at and beside Sb. In our tests it moved some heavy elements' by next to nothing, and Bi's in Bi₂Se₃ by over half.", "The gradient at Ni is less sure than the known error says. In our repeats of gradients over 0.3 × 10²¹ V/m² that passed our other checks, our DFT code's and VASP's sizes differed by over a quarter at 17 of 48 sites of Ni and 12 of 44 of Ir, against 4% of all others.", "The gradients are those of the magnetic state, whose order, uneven filling of the orbitals or slight distortion can give a site a gradient or an asymmetry that the structure's symmetry forbids. Where it makes a site's atoms differ, the largest is given. An NQR line leaves out the hyperfine field of that order, which would split it."], "caution": "Some of these results are doubtful; see the notes after them.", "structure": {"cell": {"a": 5.875, "b": 3.302, "c": 13.268, "beta": 90.06}, "sites": [["Ni", "1a", 0, 0, 0], ["Ru", "1c", 0, 0, 0.5], ["Ru", "2n", 0.4975, 0.5, 0.2458], ["Sb", "2m", 0.1837, 0, 0.8218], ["Sb", "2m", 0.1875, 0, 0.3199], ["Sb", "2n", 0.3049, 0.5, 0.0674], ["Sb", "2n", 0.3158, 0.5, 0.5719]], "relaxed_in": "r²SCAN", "starting_structure": "a calculated one, made by putting other elements into a structure from the Materials Project or the Crystallography Open Database and relaxing it with the learned potential PET-OMat"}, "values": {"sites": {"Ni": {"Vzz_1e21_V_per_m2": 2.38, "asymmetry": 0.07, "isotope": "61Ni", "quadrupole_coupling_size_MHz": 9.34, "highest_NQR_line_MHz": 4.67}, "Ru1": {"Vzz_1e21_V_per_m2": 15.3, "asymmetry": 0.62, "isotope": "101Ru", "quadrupole_coupling_size_MHz": 170, "highest_NQR_line_MHz": 48.0}, "Ru2": {"Vzz_1e21_V_per_m2": 11.2, "asymmetry": 0.75, "isotope": "101Ru", "quadrupole_coupling_size_MHz": 125, "highest_NQR_line_MHz": 34.3}, "Sb1": {"Vzz_1e21_V_per_m2": -17.7, "asymmetry": 0.55, "Vzz_axis": "at 36° to its shortest bond (to Ni)", "isotope": "121Sb", "quadrupole_coupling_size_MHz": 232, "highest_NQR_line_MHz": 66.0}, "Sb2": {"Vzz_1e21_V_per_m2": -26.6, "asymmetry": 0.24, "Vzz_axis": "at 15° to its shortest bond (to Ru)", "isotope": "121Sb", "quadrupole_coupling_size_MHz": 349, "highest_NQR_line_MHz": 104}, "Sb3": {"Vzz_1e21_V_per_m2": -24.4, "asymmetry": 0.46, "Vzz_axis": "towards a neighbouring Ru", "isotope": "121Sb", "quadrupole_coupling_size_MHz": 321, "highest_NQR_line_MHz": 92.8}, "Sb4": {"Vzz_1e21_V_per_m2": -23.5, "asymmetry": 0.58, "Vzz_axis": "at 17° to its shortest bond (to Ru)", "isotope": "121Sb", "quadrupole_coupling_size_MHz": 308, "highest_NQR_line_MHz": 87.3}}}, "ground_state": {"method": "r²SCAN", "program": "our DFT code", "energy_above_hull_meV_per_atom": 25, "magnetic_order": "ferromagnetic", "kind_of_order_is_decided_in_this_method": false}, "notes_on_the_results": {"notes": ["By Löwdin's projections, Sb2's p orbital along the axis of Vzz holds 1.22 electrons, and the two across it 1.00 each on average; Sb3's p orbital along the axis of Vzz holds 1.23 electrons, and the two across it 1.04 each on average; Sb4's p orbital along the axis of Vzz holds 1.21 electrons, and the two across it 1.01 each on average. These counts move charge from anions to cations, so they compare only between sites with like neighbours, and to about 0.03 electron. In our tests such counts followed large changes of a gradient, but not always those of about 10%.", "At Ni, Ru1 and Ru2, a coarser mesh of k-points may change the gradient by up to a quarter, or by 0.04 × 10²¹ V/m² where it is small.", "The remaining notes are on the crystal's structure and ground state.", "The magnetic order is undecided, since the lowest states are too close to rank with confidence. DFT often gives a metal weak moments that the real one lacks, so this one's may not be real."]}, "run_times": {"this_property": ["Our DFT code, r²SCAN single point with electric field gradients, 2 runs (12 atoms, spin-polarised): 80 s (360 k-points) and 2.0 min (720 k-points) on 16 vCPUs (AMD EPYC).", "Our DFT code, r²SCAN single point (12 atoms, 384 k-points, spin-polarised): 98 s on 16 vCPUs (AMD EPYC).", "Together these used 79 vCPU-minutes."]}}